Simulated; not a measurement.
{"material": "Mo₂C on β-Ga₂O₃(001)", "family": "contacts to zinc oxide and gallium oxide", "design": {"semiconductor": "beta-Ga2O3", "face": "(001)", "contact": "Mo2C"}, "name": "Mo₂C on β-Ga₂O₃(001)", "semiconductor": "beta-Ga2O3", "semiconductor_face": "(001)", "contact": "Mo2C", "contact_structure": "ζ-Fe₂N type", "contact_space_group": "Pbcn", "spin": "none, so any magnetic order is left out", "terminating_element": null, "segregated_element": null, "method": "Periodic cells of alternating semiconductor and contact, each with two interfaces and its own orientation of the contact, which takes the strain. The learned potential PET-MAD chose each cell's endings and arrangement. The DFT code then relaxed all but the semiconductor's middle in r²SCAN (PAW, 480 eV). A barrier joins r²SCAN's Fermi level to the bulk's HSE06 band edges through the electrostatic potential in that middle. It and the interface energy are means of the cell's two interfaces. The interface energy is against the bulk semiconductor and the strained contact, whose strain energy is the learned potential's, at the chemical potentials given, which are in the middle of any range that is left free, and against the pure element for any added atoms. That with no reservoir has each cell at the potentials that favour it least, of those that the two crystals allow. A relaxation has settled once its forces are under 0.12 eV/Å and the next step promises under 0.03 eV, or once they are under 0.35 eV/Å and two steps have gained under 0.03 eV.", "check_against_measurements": {"summary": "This method failed its comparison with measurements on such contacts. Against published electron barriers of 28 contacts on ZnO and β-Ga₂O₃, it was 0.57 eV off (root mean square), and 0.28 eV too low on average. The difference between two contacts was 0.75 eV off, which is worse than the 0.25 eV of predicting none, as it makes barriers vary with the metal far more than measured ones do. Compounds and interface energies are unchecked. That comparison came before the search was made to favour stoichiometric faces, and a rerun of most of its cases was still worse than predicting none. The calculated gaps of ZnO and β-Ga₂O₃ are only 2.50 and 4.19 eV, against a measured 3.35 (as quoted in Allen's thesis, University of Canterbury, 2008) and 4.88 (as quoted by Mock et al., Physical Review B 96, 245205, 2017), so hole barriers are probably too low. So these values are this method's, and aren't known to be a real contact's.", "properties": {}}, "notes": ["with one cell, the barrier is that of the arrangement found, and another search could give a different one", "every interface is clean and at 0 K; the search lets the outer 3 to 4 Å of each crystal mix, which for a reactive metal can take up most or all of the contact, as that may be only 11 Å thick", "the search is short and can miss the lowest arrangement, and the barriers have no image lowering or band bending", "the k-mesh is shifted to leave out the zone's centre, so states at a band's very edge aren't sampled; a negative barrier means that the Fermi level lies in the band, and its size is rough", "in choosing the cells, any more or less O than a stoichiometric face has was priced at whichever end of the semiconductor's range of chemical potentials favours it least"], "caution": "Some of these results are doubtful; see the notes after them.", "electron_barrier_eV": -0.02, "hole_barrier_eV": 4.21, "hse06_band_gap_eV": 4.19, "interface_energy_J_per_m2": 1.9, "interface_energy_with_no_reservoir_J_per_m2": 2.05, "values_are": "means over the cells", "cells_without_a_result": 0, "barrier_standard_error_eV": 0.27, "barrier_standard_error_is": "from the 0.27 eV by which such a contact's cells usually scatter", "chemical_potentials_against_the_elements_eV": {"Ga": -2.61, "O": -1.74, "Mo": -0.13, "C": -0.26}, "cells": [{"contact_face": "(001)", "contact_strains_percent": [1.3, -3.5], "area_angstrom2": 55.9, "formula": "C16Ga48Mo40O72", "electron_barrier_eV": -0.02, "hole_barrier_eV": 4.21, "interface_energy_J_per_m2": 1.9, "k_mesh": [4, 4, 1], "largest_force_eV_per_angstrom": 0.064, "relaxation_settled": true, "thickest_mixed_layer_angstrom": 0.0, "contact_atoms": 56, "contact_atoms_over_3.6_angstrom_from_the_semiconductors": 34, "structure_from_the_learned_potential": {"lattice_angstrom": [[4.557, 6.128, 0.0], [-4.557, 6.128, 0.0], [0.741, 1.171, 35.687]], "species": ["Mo", "Mo", "Mo", "Mo", "C", "C", "C", "C", "Mo", "Mo", "Mo", "Mo", "Mo", "Mo", "Mo", "Mo", "O", "O", "O", "Ga", "Ga", "Ga", "O", "O", "O", "Ga", "Ga", "Ga", "O", "O", "O", "O", "O", "O", "Ga", "Ga", "Ga", "O", "O", "O", "Ga", "Ga", "Ga", "O", "O", "O", "O", "O", "O", "Ga", "Ga", "Ga", "O", "O", "O", "Ga", "Ga", "Ga", "O", "O", "O", "O", "O", "O", "Ga", "Ga", "Ga", "O", "O", "O", "Ga", "Ga", "Ga", "O", "O", "O", "O", "O", "O", "Ga", "Ga", "Ga", "O", "O", "O", "Ga", "Ga", "Ga", "O", "O", "O", "O", "O", "O", "Ga", "Ga", "Ga", "O", "O", "O", "Ga", "Ga", "Ga", "O", "O", "O", "O", "O", "O", "Ga", "Ga", "Ga", "O", "O", "O", "Ga", "Ga", "Ga", "O", "O", "O", "O", "O", "O", "Ga", "Ga", "Ga", "O", "O", "O", "Ga", "Ga", "Ga", "O", "O", "O", "Mo", "Mo", "Mo", "Mo", "Mo", "Mo", "Mo", "Mo", "C", "C", "C", "C", "Mo", "Mo", "Mo", "Mo", "Mo", "Mo", "Mo", "Mo", "C", "C", "C", "C", "Mo", "Mo", "Mo", "Mo", "Mo", "Mo", "Mo", "Mo", "C", "C", "C", "C", "Mo", "Mo", "Mo", "Mo"], "cartesian_positions_angstrom": [[1.062, 6.463, -14.846], [0.98, 9.467, -14.805], [1.006, 3.372, -14.759], [-3.488, 6.444, -14.756], [-0.098, 4.965, -13.916], [2.155, 8.006, -13.865], [-0.074, 11.053, -13.836], [-2.428, 8.025, -13.759], [-1.346, 3.509, -13.087], [-1.122, 6.574, -13.022], [-1.276, 9.611, -12.982], [3.356, 6.52, -12.979], [1.118, 5.022, -12.269], [-3.362, 4.97, -12.245], [0.878, 1.596, -12.14], [1.097, 7.747, -12.107], [2.362, 6.349, -11.09], [-0.246, 6.392, -11.028], [-3.16, 6.335, -10.64], [-1.576, 3.47, -10.468], [-0.151, 9.647, -10.372], [1.543, 3.46, -10.242], [-0.059, 2.25, -10.075], [1.389, 8.472, -9.984], [-1.562, 8.532, -9.709], [-1.53, 6.621, -9.531], [1.511, 6.66, -9.336], [0.062, 0.53, -9.261], [-1.522, 4.695, -8.947], [-0.084, 10.882, -8.855], [1.505, 4.747, -8.82], [-0.028, 6.747, -8.154], [3.031, 6.803, -8.143], [-3.001, 6.739, -8.053], [-0.008, 4.819, -7.459], [-3.036, 4.815, -7.448], [3.032, 4.815, -7.398], [0.016, 2.902, -7.232], [1.5, 9.039, -7.215], [-1.521, 9.071, -7.061], [-0.013, 8.079, -6.797], [-1.523, 2.013, -6.781], [-3.03, 8.094, -6.757], [-1.514, 5.128, -6.305], [0.007, 11.329, -6.285], [1.505, 5.207, -6.282], [3.039, 7.621, -5.053], [0.003, 7.594, -5.049], [-3.044, 7.588, -5.026], [-1.519, 4.751, -4.484], [0.0, 10.878, -4.484], [1.519, 4.751, -4.484], [-1.519, 9.885, -4.196], [0.0, 3.757, -4.196], [1.519, 9.885, -4.196], [-1.519, 7.976, -3.866], [0.0, 1.848, -3.866], [1.519, 7.976, -3.866], [-1.519, 6.085, -3.178], [0.0, 12.213, -3.178], [1.519, 6.085, -3.178], [3.038, 8.141, -2.462], [0.0, 8.141, -2.462], [-3.038, 8.141, -2.462], [3.038, 6.251, -1.775], [0.0, 6.251, -1.775], [-3.038, 6.251, -1.775], [3.038, 4.341, -1.445], [0.0, 4.341, -1.445], [-3.038, 4.341, -1.445], [-1.519, 3.348, -1.156], [0.0, 9.476, -1.156], [1.519, 3.348, -1.156], [-1.519, 6.604, -0.616], [0.0, 0.476, -0.616], [1.519, 6.604, -0.616], [-1.519, 2.88, 0.616], [0.0, 9.008, 0.616], [1.519, 2.88, 0.616], [-1.519, 6.136, 1.156], [0.0, 0.008, 1.156], [1.519, 6.136, 1.156], [3.038, 5.143, 1.445], [0.0, 5.143, 1.445], [-3.038, 5.143, 1.445], [-1.519, 9.361, 1.775], [0.0, 3.233, 1.775], [1.519, 9.361, 1.775], [-1.519, 7.471, 2.462], [0.0, 1.343, 2.462], [1.519, 7.471, 2.462], [-1.519, 3.399, 3.178], [0.0, 9.527, 3.178], [1.519, 3.399, 3.178], [3.038, 7.636, 3.866], [0.0, 7.636, 3.866], [-3.038, 7.636, 3.866], [3.038, 5.727, 4.196], [0.0, 5.727, 4.196], [-3.038, 5.727, 4.196], [-1.519, 4.734, 4.484], [0.0, 10.861, 4.484], [1.519, 4.734, 4.484], [-1.515, 8.019, 5.05], [-0.006, 1.897, 5.026], [1.521, 7.991, 5.054], [-1.512, 4.284, 6.286], [-0.014, 10.404, 6.283], [1.524, 4.355, 6.306], [0.011, 1.391, 6.756], [1.518, 7.468, 6.78], [-1.53, 7.533, 6.798], [-3.039, 6.54, 7.057], [-0.018, 6.572, 7.215], [3.057, 6.581, 7.23], [-3.043, 4.669, 7.398], [0.002, 4.668, 7.45], [3.03, 4.664, 7.458], [0.037, 2.744, 8.053], [1.513, 8.807, 8.14], [-1.546, 8.865, 8.154], [-0.017, 10.864, 8.819], [-1.602, 4.731, 8.854], [1.515, 4.787, 8.95], [-1.458, 2.828, 9.261], [-0.005, 8.948, 9.331], [1.506, 2.86, 9.532], [-3.08, 7.074, 9.698], [-0.129, 7.138, 9.985], [2.981, 7.23, 10.071], [0.022, 12.155, 10.234], [-1.672, 5.966, 10.372], [1.463, 6.011, 10.468], [-0.128, 3.148, 10.639], [-1.792, 9.216, 11.04], [0.829, 9.27, 11.087], [-0.424, 7.873, 12.107], [-0.648, 1.762, 12.139], [-0.34, 4.512, 12.246], [-0.409, 10.603, 12.266], [1.826, 9.09, 12.983], [-2.824, 5.995, 12.987], [1.9, 2.91, 13.02], [1.676, 5.976, 13.084], [0.592, 1.459, 13.767], [-1.606, 4.563, 13.839], [0.618, 7.606, 13.87], [2.924, 4.519, 13.912], [-0.471, 3.04, 14.756], [4.028, 6.108, 14.766], [-0.557, 6.148, 14.808], [-0.478, 9.148, 14.848], [1.785, 7.618, 15.633], [-2.779, 7.599, 15.567], [1.745, 4.538, 15.632], [-2.803, 4.553, 15.584], [0.629, 6.097, 16.532], [-3.93, 6.104, 16.512], [-1.642, 3.04, 16.513], [-1.676, 9.153, 16.549], [-0.496, 10.679, 17.429], [-0.495, 4.535, 17.423], [-0.528, 1.477, 17.427], [-0.54, 7.602, 17.414], [1.794, 6.111, 18.263], [-2.787, 6.104, 18.261], [1.739, 9.176, 18.25], [1.748, 3.055, 18.29], [2.914, 4.556, 19.183], [-1.655, 4.552, 19.153], [0.606, 7.631, 19.144], [0.638, 1.484, 19.173], [4.038, 6.104, 20.103], [-0.532, 6.109, 20.052], [-0.501, 3.034, 20.053], [-0.5, 9.181, 20.126]]}, "structure_relaxed_in_r2scan": {"lattice_angstrom": [[4.557, 6.128, 0.0], [-4.557, 6.128, 0.0], [0.719, 1.15, 35.631]], "species": ["Mo", "Mo", "Mo", "Mo", "C", "C", "C", "C", "Mo", "Mo", "Mo", "Mo", "Mo", "Mo", "Mo", "Mo", "O", "O", "O", "Ga", "Ga", "Ga", "O", "O", "O", "Ga", "Ga", "Ga", "O", "O", "O", "O", "O", "O", "Ga", "Ga", "Ga", "O", "O", "O", "Ga", "Ga", "Ga", "O", "O", "O", "O", "O", "O", "Ga", "Ga", "Ga", "O", "O", "O", "Ga", "Ga", "Ga", "O", "O", "O", "O", "O", "O", "Ga", "Ga", "Ga", "O", "O", "O", "Ga", "Ga", "Ga", "O", "O", "O", "O", "O", "O", "Ga", "Ga", "Ga", "O", "O", "O", "Ga", "Ga", "Ga", "O", "O", "O", "O", "O", "O", "Ga", "Ga", "Ga", "O", "O", "O", "Ga", "Ga", "Ga", "O", "O", "O", "O", "O", "O", "Ga", "Ga", "Ga", "O", "O", "O", "Ga", "Ga", "Ga", "O", "O", "O", "O", "O", "O", "Ga", "Ga", "Ga", "O", "O", "O", "Ga", "Ga", "Ga", "O", "O", "O", "Mo", "Mo", "Mo", "Mo", "Mo", "Mo", "Mo", "Mo", "C", "C", "C", "C", "Mo", "Mo", "Mo", "Mo", "Mo", "Mo", "Mo", "Mo", "C", "C", "C", "C", "Mo", "Mo", "Mo", "Mo", "Mo", "Mo", "Mo", "Mo", "C", "C", "C", "C", "Mo", "Mo", "Mo", "Mo"], "cartesian_positions_angstrom": [[1.175, 6.44, -14.838], [1.075, 9.472, -14.807], [1.108, 3.356, -14.722], [-3.394, 6.425, -14.718], [0.027, 4.939, -13.864], [2.228, 8.018, -13.854], [0.009, 11.028, -13.806], [-2.313, 7.997, -13.733], [-1.229, 3.492, -13.046], [-1.002, 6.554, -13.018], [-1.196, 9.605, -12.962], [3.41, 6.488, -13.003], [1.279, 5.011, -12.235], [-3.258, 4.959, -12.227], [0.945, 1.591, -12.181], [1.187, 7.741, -12.084], [2.491, 6.369, -11.042], [-0.089, 6.364, -10.867], [-3.112, 6.359, -10.628], [-1.552, 3.455, -10.43], [-0.115, 9.658, -10.388], [1.569, 3.43, -10.226], [-0.038, 2.26, -10.013], [1.417, 8.466, -9.966], [-1.51, 8.529, -9.671], [-1.495, 6.633, -9.525], [1.469, 6.626, -9.385], [0.057, 0.524, -9.282], [-1.526, 4.708, -8.881], [-0.065, 10.89, -8.821], [1.501, 4.729, -8.775], [-0.015, 6.751, -8.095], [3.016, 6.798, -8.128], [-3.014, 6.756, -8.036], [-0.014, 4.838, -7.448], [-3.032, 4.838, -7.454], [3.028, 4.842, -7.414], [0.002, 2.926, -7.146], [1.499, 9.067, -7.146], [-1.527, 9.096, -7.008], [-0.017, 8.097, -6.799], [-1.533, 1.996, -6.793], [-3.034, 8.105, -6.762], [-1.518, 5.167, -6.271], [0.004, 11.34, -6.262], [1.509, 5.221, -6.253], [3.036, 7.636, -5.032], [0.001, 7.619, -5.026], [-3.043, 7.611, -5.007], [-1.519, 4.751, -4.484], [0.0, 10.878, -4.484], [1.519, 4.751, -4.484], [-1.519, 9.885, -4.196], [0.0, 3.757, -4.196], [1.519, 9.885, -4.196], [-1.519, 7.976, -3.866], [0.0, 1.848, -3.866], [1.519, 7.976, -3.866], [-1.519, 6.085, -3.178], [0.0, 12.213, -3.178], [1.519, 6.085, -3.178], [3.038, 8.141, -2.462], [0.0, 8.141, -2.462], [-3.038, 8.141, -2.462], [3.038, 6.251, -1.775], [0.0, 6.251, -1.775], [-3.038, 6.251, -1.775], [3.038, 4.341, -1.445], [0.0, 4.341, -1.445], [-3.038, 4.341, -1.445], [-1.519, 3.348, -1.156], [0.0, 9.476, -1.156], [1.519, 3.348, -1.156], [-1.519, 6.604, -0.616], [0.0, 0.476, -0.616], [1.519, 6.604, -0.616], [-1.519, 2.88, 0.616], [0.0, 9.008, 0.616], [1.519, 2.88, 0.616], [-1.519, 6.136, 1.156], [0.0, 0.008, 1.156], [1.519, 6.136, 1.156], [3.038, 5.143, 1.445], [0.0, 5.143, 1.445], [-3.038, 5.143, 1.445], [-1.519, 9.361, 1.775], [0.0, 3.233, 1.775], [1.519, 9.361, 1.775], [-1.519, 7.471, 2.462], [0.0, 1.343, 2.462], [1.519, 7.471, 2.462], [-1.519, 3.399, 3.178], [0.0, 9.527, 3.178], [1.519, 3.399, 3.178], [3.038, 7.636, 3.866], [0.0, 7.636, 3.866], [-3.038, 7.636, 3.866], [3.038, 5.727, 4.196], [0.0, 5.727, 4.196], [-3.038, 5.727, 4.196], [-1.519, 4.734, 4.484], [0.0, 10.861, 4.484], [1.519, 4.734, 4.484], [-1.519, 7.993, 5.027], [-0.006, 1.873, 5.008], [1.516, 7.976, 5.033], [-1.522, 4.272, 6.262], [-0.019, 10.39, 6.253], [1.513, 4.318, 6.272], [-0.002, 1.38, 6.763], [1.499, 7.487, 6.793], [-1.542, 7.517, 6.8], [-3.052, 6.517, 7.009], [-0.027, 6.546, 7.147], [3.034, 6.559, 7.149], [-3.058, 4.644, 7.412], [-0.003, 4.647, 7.454], [3.014, 4.646, 7.449], [0.013, 2.729, 8.038], [1.487, 8.814, 8.127], [-1.546, 8.861, 8.098], [-0.032, 10.881, 8.773], [-1.599, 4.724, 8.819], [1.495, 4.777, 8.884], [-1.474, 2.835, 9.279], [-0.06, 8.984, 9.381], [1.524, 2.853, 9.53], [-3.053, 7.084, 9.671], [-0.122, 7.148, 9.965], [2.982, 7.227, 10.016], [0.029, 12.178, 10.225], [-1.655, 5.958, 10.387], [1.468, 6.03, 10.435], [-0.099, 3.13, 10.634], [-1.642, 9.246, 10.879], [0.938, 9.249, 11.043], [-0.358, 7.872, 12.086], [-0.61, 1.767, 12.181], [-0.257, 4.532, 12.233], [-0.275, 10.608, 12.234], [1.861, 9.127, 13.0], [-2.753, 6.013, 12.965], [2.003, 2.931, 13.015], [1.779, 5.999, 13.049], [0.686, 1.493, 13.739], [-1.548, 4.587, 13.812], [0.678, 7.601, 13.859], [3.026, 4.544, 13.862], [-0.387, 3.061, 14.723], [4.119, 6.118, 14.721], [-0.494, 6.151, 14.804], [-0.379, 9.183, 14.844], [1.882, 7.6, 15.564], [-2.716, 7.622, 15.57], [1.829, 4.536, 15.575], [-2.703, 4.571, 15.594], [0.707, 6.108, 16.488], [-3.86, 6.116, 16.485], [-1.554, 3.041, 16.478], [-1.582, 9.175, 16.511], [-0.416, 10.672, 17.431], [-0.408, 4.521, 17.414], [-0.454, 1.463, 17.438], [-0.463, 7.598, 17.41], [1.857, 6.11, 18.215], [-2.679, 6.106, 18.208], [1.814, 9.173, 18.201], [1.827, 3.028, 18.227], [2.969, 4.525, 19.16], [-1.567, 4.522, 19.134], [0.693, 7.597, 19.125], [0.722, 1.456, 19.159], [4.12, 6.075, 20.04], [-0.45, 6.099, 20.058], [-0.402, 3.029, 20.07], [-0.433, 9.152, 20.068]]}}], "notes_on_the_results": {"notes": ["at electron barriers under 0.31 eV the Fermi level is inside r²SCAN's own conduction band, whose electrons may hold the barrier up", "the search could add or remove atoms at the chemical potentials given, as if from a reservoir, and the interface energy includes what that gained; had the two crystals been their only source, with pure elements left over, the same cells would give 2.05 J/m², or less if those elements reacted in turn", "the valence edge is the highest level on the k-mesh, without spin–orbit coupling, so the gap and the hole barrier may be a little over this method's converged values"]}, "run_times": ["structure search with the learned potential PET-MAD (176 atoms): 886 s on 16 vCPUs (AMD EPYC).", "r²SCAN relaxation (176 atoms): 501 s on 16 vCPUs (Intel Xeon).", "r²SCAN single point (176 atoms): 1,254 s on 16 vCPUs (Intel Xeon)."]}